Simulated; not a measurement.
{"series": "Ions by the loss of I from SiBr₄₋ₙIₙ, in the gas", "what_changes": "the number of Br ligands that I replaces, n", "about": "These values are gathered from the members' own records, and the series may have further members that aren't given here. A pair of members is compared in the methods that have both. The methods disagree on it if two put it in opposite orders, each by more than any stated margin, and it's otherwise too close to tell if one is within that margin. Signs are counted likewise. A percentage is null where the mean size is within the margin. Agreement between methods doesn't show that they're right.", "quantities": [{"quantity": "the threshold at 0 K of dissociative attachment, with the electron on what is lost, in eV", "methods_and_checks": ["A threshold is the least energy that an electron has to bring for the parts at rest, with no barrier or resonance calculated, and a negative one means that the step gives out energy. Single points in PySCF, in a triple-zeta basis with diffuse functions (quadruple zeta for CCSD(T)), on ωB97X-D3(BJ) structures, with a shared spin–orbit shift and, unless the value is vertical, zero-point energy. A member may never have been made. Each ion has the lowest form that any start reached. Other isomers weren't searched for, and may lie lower. Thresholds of attachment aren't checked against measurements."], "members": [{"member": "e⁻ + SiBr3I → SiBr3 + I⁻", "ωB97M-V": 0.01, "PBE0-D3(BJ)": -0.05, "r²SCAN-D4": -0.18, "B2GP-PLYP-D3(BJ)": 0.03, "CCSD(T)": -0.02}, {"member": "e⁻ + SiBr2I2 → SiBr2I + I⁻", "ωB97M-V": -0.04, "PBE0-D3(BJ)": -0.1, "r²SCAN-D4": -0.24, "B2GP-PLYP-D3(BJ)": -0.02, "CCSD(T)": -0.08}, {"member": "e⁻ + SiBrI3 → SiBrI2 + I⁻", "ωB97M-V": -0.1, "PBE0-D3(BJ)": -0.15, "r²SCAN-D4": -0.3, "B2GP-PLYP-D3(BJ)": -0.07, "CCSD(T)": -0.15}, {"member": "e⁻ + SiI4 → SiI3 + I⁻", "ωB97M-V": -0.15, "PBE0-D3(BJ)": -0.19, "r²SCAN-D4": -0.35, "B2GP-PLYP-D3(BJ)": -0.12, "CCSD(T)": -0.21}], "agreement": {"margin": 0.05, "all methods": {"on_each_member's_sign": {"agree": 2, "disagree": 0, "too_close_to_tell": 2}, "on_each_pair's_order": {"agree": 3, "disagree": 0, "too_close_to_tell": 3}}, "PBE0-D3(BJ) against ωB97M-V": {"on_each_member's_sign": {"agree": 2, "disagree": 0, "too_close_to_tell": 2}, "on_each_pair's_order": {"agree": 3, "disagree": 0, "too_close_to_tell": 3}, "mean_difference": -0.0525, "mean_absolute_difference_as_percent_of_the_mean_size": 70.0, "mean_absolute_difference_in_changes_between_members_as_percent_of_their_mean_size": 13.0}, "r²SCAN-D4 against ωB97M-V": {"on_each_member's_sign": {"agree": 2, "disagree": 0, "too_close_to_tell": 2}, "on_each_pair's_order": {"agree": 4, "disagree": 0, "too_close_to_tell": 2}, "mean_difference": -0.197, "mean_absolute_difference_as_percent_of_the_mean_size": 263.3, "mean_absolute_difference_in_changes_between_members_as_percent_of_their_mean_size": 5.6}, "B2GP-PLYP-D3(BJ) against ωB97M-V": {"on_each_member's_sign": {"agree": 2, "disagree": 0, "too_close_to_tell": 2}, "on_each_pair's_order": {"agree": 3, "disagree": 0, "too_close_to_tell": 3}, "mean_difference": 0.025, "mean_absolute_difference_as_percent_of_the_mean_size": 33.3, "mean_absolute_difference_in_changes_between_members_as_percent_of_their_mean_size": 7.4}, "CCSD(T) against ωB97M-V": {"on_each_member's_sign": {"agree": 2, "disagree": 0, "too_close_to_tell": 2}, "on_each_pair's_order": {"agree": 4, "disagree": 0, "too_close_to_tell": 2}, "mean_difference": -0.045, "mean_absolute_difference_as_percent_of_the_mean_size": 60.0, "mean_absolute_difference_in_changes_between_members_as_percent_of_their_mean_size": 18.5}}}, {"quantity": "the threshold at 0 K of dissociative ionisation, in eV", "methods_and_checks": ["A threshold is the least energy that an electron has to bring for the parts at rest, with no barrier or resonance calculated, and a negative one means that the step gives out energy. Single points in PySCF, in a triple-zeta basis with diffuse functions (quadruple zeta for CCSD(T)), on ωB97X-D3(BJ) structures, with a shared spin–orbit shift and, unless the value is vertical, zero-point energy. A member may never have been made. Each ion has the lowest form that any start reached. Other isomers weren't searched for, and may lie lower. The check that follows covers only the members that are marked as within it. On 16 measured thresholds of dissociative ionisation (of halomethanes, three hydrides and three carbonyls), ωB97M-V is off by a mean of 0.25 eV (2.1%), which passes the limit of 3% that was set beforehand, as do its trends."], "members": [{"member": "e⁻ + SiBr3I → SiBr3⁺ + I + 2 e⁻", "ωB97M-V": 10.47, "PBE0-D3(BJ)": 10.6, "r²SCAN-D4": 10.53, "B2GP-PLYP-D3(BJ)": 10.51, "CCSD(T)": 10.5}, {"member": "e⁻ + SiBr2I2 → SiBr2I⁺ + I + 2 e⁻", "ωB97M-V": 10.3, "PBE0-D3(BJ)": 10.41, "r²SCAN-D4": 10.32, "B2GP-PLYP-D3(BJ)": 10.31, "CCSD(T)": 10.29}, {"member": "e⁻ + SiBrI3 → SiBrI2⁺ + I + 2 e⁻", "ωB97M-V": 10.14, "PBE0-D3(BJ)": 10.23, "r²SCAN-D4": 10.13, "B2GP-PLYP-D3(BJ)": 10.13, "CCSD(T)": 10.1}, {"member": "e⁻ + SiI4 → SiI3⁺ + I + 2 e⁻", "ωB97M-V": 10.0, "PBE0-D3(BJ)": 10.07, "r²SCAN-D4": 9.96, "B2GP-PLYP-D3(BJ)": 9.96, "CCSD(T)": 9.93}], "agreement": {"margin": 0.05, "all methods": {"on_each_member's_sign": {"agree": 4, "disagree": 0}, "on_each_pair's_order": {"agree": 6, "disagree": 0}}, "PBE0-D3(BJ) against ωB97M-V": {"on_each_member's_sign": {"agree": 4, "disagree": 0}, "on_each_pair's_order": {"agree": 6, "disagree": 0}, "mean_difference": 0.1, "mean_absolute_difference_as_percent_of_the_mean_size": 1.0, "mean_absolute_difference_in_changes_between_members_as_percent_of_their_mean_size": 12.7}, "r²SCAN-D4 against ωB97M-V": {"on_each_member's_sign": {"agree": 4, "disagree": 0}, "on_each_pair's_order": {"agree": 6, "disagree": 0}, "mean_difference": 0.0075, "mean_absolute_difference_as_percent_of_the_mean_size": 0.3, "mean_absolute_difference_in_changes_between_members_as_percent_of_their_mean_size": 21.0}, "B2GP-PLYP-D3(BJ) against ωB97M-V": {"on_each_member's_sign": {"agree": 4, "disagree": 0}, "on_each_pair's_order": {"agree": 6, "disagree": 0}, "mean_difference": 0.0, "mean_absolute_difference_as_percent_of_the_mean_size": 0.2, "mean_absolute_difference_in_changes_between_members_as_percent_of_their_mean_size": 16.6}, "CCSD(T) against ωB97M-V": {"on_each_member's_sign": {"agree": 4, "disagree": 0}, "on_each_pair's_order": {"agree": 6, "disagree": 0}, "mean_difference": -0.0225, "mean_absolute_difference_as_percent_of_the_mean_size": 0.4, "mean_absolute_difference_in_changes_between_members_as_percent_of_their_mean_size": 21.0}}}, {"quantity": "the threshold at 0 K of dissociative attachment, with the electron on what remains, in eV", "methods_and_checks": ["A threshold is the least energy that an electron has to bring for the parts at rest, with no barrier or resonance calculated, and a negative one means that the step gives out energy. Single points in PySCF, in a triple-zeta basis with diffuse functions (quadruple zeta for CCSD(T)), on ωB97X-D3(BJ) structures, with a shared spin–orbit shift and, unless the value is vertical, zero-point energy. A member may never have been made. Each ion has the lowest form that any start reached. Other isomers weren't searched for, and may lie lower. Thresholds of attachment aren't checked against measurements."], "members": [{"member": "e⁻ + SiBr3I → SiBr3⁻ + I", "ωB97M-V": -0.27, "PBE0-D3(BJ)": -0.07, "r²SCAN-D4": -0.08, "B2GP-PLYP-D3(BJ)": -0.1, "CCSD(T)": -0.2}, {"member": "e⁻ + SiBr2I2 → SiBr2I⁻ + I", "ωB97M-V": -0.38, "PBE0-D3(BJ)": -0.17, "r²SCAN-D4": -0.19, "B2GP-PLYP-D3(BJ)": -0.2, "CCSD(T)": -0.32}, {"member": "e⁻ + SiBrI3 → SiBrI2⁻ + I", "ωB97M-V": -0.48, "PBE0-D3(BJ)": -0.26, "r²SCAN-D4": -0.3, "B2GP-PLYP-D3(BJ)": -0.29, "CCSD(T)": -0.42}, {"member": "e⁻ + SiI4 → SiI3⁻ + I", "ωB97M-V": -0.57, "PBE0-D3(BJ)": -0.35, "r²SCAN-D4": -0.39, "B2GP-PLYP-D3(BJ)": -0.37, "CCSD(T)": -0.52}], "agreement": {"margin": 0.05, "all methods": {"on_each_member's_sign": {"agree": 4, "disagree": 0}, "on_each_pair's_order": {"agree": 6, "disagree": 0}}, "PBE0-D3(BJ) against ωB97M-V": {"on_each_member's_sign": {"agree": 4, "disagree": 0}, "on_each_pair's_order": {"agree": 6, "disagree": 0}, "mean_difference": 0.212, "mean_absolute_difference_as_percent_of_the_mean_size": 50.0, "mean_absolute_difference_in_changes_between_members_as_percent_of_their_mean_size": 7.0}, "r²SCAN-D4 against ωB97M-V": {"on_each_member's_sign": {"agree": 4, "disagree": 0}, "on_each_pair's_order": {"agree": 6, "disagree": 0}, "mean_difference": 0.185, "mean_absolute_difference_as_percent_of_the_mean_size": 43.5, "mean_absolute_difference_in_changes_between_members_as_percent_of_their_mean_size": 4.0}, "B2GP-PLYP-D3(BJ) against ωB97M-V": {"on_each_member's_sign": {"agree": 4, "disagree": 0}, "on_each_pair's_order": {"agree": 6, "disagree": 0}, "mean_difference": 0.185, "mean_absolute_difference_as_percent_of_the_mean_size": 43.5, "mean_absolute_difference_in_changes_between_members_as_percent_of_their_mean_size": 10.0}, "CCSD(T) against ωB97M-V": {"on_each_member's_sign": {"agree": 4, "disagree": 0}, "on_each_pair's_order": {"agree": 6, "disagree": 0}, "mean_difference": 0.06, "mean_absolute_difference_as_percent_of_the_mean_size": 14.1, "mean_absolute_difference_in_changes_between_members_as_percent_of_their_mean_size": 6.0}}}]}